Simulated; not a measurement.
{"formula": "Cd0.75V0.25S", "space_group": "P6_3mc", "property": "random alloy", "of": {"alloy": "Cd1-xVxS", "x": 0.25}, "method": {"name": "r²SCAN+rVV10 on a special quasirandom cell of 64 atoms, at 0 K and without the entropy of mixing", "program": "The DFT code, and icet 4.0 for the arrangement", "known_error": "We have no test on such alloys, and in our tests on eight alloys of two metals, the mixing energy missed the measured or fitted one by 17 meV per atom on average, and by 48 in Cu–Au."}, "notes": ["The cell's spins were started in the ferromagnetic order that was found for VS. No other start was tried, so a lower state may exist, and a real alloy's spins may be disordered. The mixing energy is taken from each end member's own lowest state, which for CdS has no moments.", "In our tests on metals, r²SCAN made strong magnets' moments 14% too large on average, and gave moments to many that have no magnetic order, which can also shift a mixing energy.", "Without a U, r²SCAN's gap in a compound with moments on an open d shell can be several times too narrow, or missing.", "The distances are means over each shared site's 4 nearest atoms.", "The formation energy is relative to hcp Cd, bcc V and orthorhombic S₈."], "caution": "Some of these results are doubtful; see the notes after them.", "values": {"mixing_energy_meV_per_atom": 38.5, "interaction_parameter_eV_per_shared_site": 0.411, "formation_energy_eV_per_atom": -0.768, "net_spin_moment_μB_per_atom": 0.37, "mean_sizes_of_spin_moments_in_atomic_spheres_μB": {"V": 2.29}, "density_g_per_cm3": 4.47, "volume_Å3_per_atom": 23.99, "volume_above_vegards_law_percent": 0.9, "mean_nearest_neighbour_distances_Å": {"Cd–S": 2.54, "V–S": 2.4}}, "structure": {"cell": {"a": 4.081, "c": 6.656}, "sites": [[{"Cd": 0.75, "V": 0.25}, "2b", "1/3", "2/3", 0], ["S", "2b", "1/3", "2/3", 0.3758]], "relaxed_in": "r²SCAN+rVV10", "starting_structure": "one between the relaxed CdS and VS, both begun in the structure of CdS, which is a measured one from the Crystallography Open Database"}, "ground_state": {"method": "r²SCAN+rVV10", "program": "dft", "energy_above_hull_meV_per_atom": 156}, "notes_on_the_results": {"notes": ["The cell has no gap in r²SCAN+rVV10, so HSE06 wasn't run.", "By a learned potential, VS would distort in this structure and gain 132 meV per atom. Its energy and volume leave that out, while the alloy's cell was free to distort, so the mixing energy may be too low, and the departure from Vegard's law may be the distortion's.", "Among measured and predicted phases the hull is of CdS (P6_3mc) and VS (P6_3/mmc), and lies 118 meV per atom below the end members in this structure, from which the mixing energy is taken.", "The mixing energy takes the end members on the cell's own k-points, and would be 38.5 meV per atom with them on their usual meshes. In our tests on small cells of metals, the k-points left errors of up to 4 meV per atom in the mixing energy.", "The structure is the supercell's average, in CdS's symmetry, and the atoms lie up to 0.32 Å from its sites. A learned potential took the relaxation's first steps, and DFT finished it."]}, "run_times": {"this_property": ["r²SCAN+rVV10 single point, 2 runs (4 atoms): 6 s (144 k-points, spin-polarised) and 7 s (486 k-points) on 4 vCPUs (AMD EPYC).", "r²SCAN+rVV10 relaxation (4 atoms, 144 k-points, 5 steps): 4 s on 4 vCPUs (AMD EPYC 9R45).", "r²SCAN+rVV10 single point with band energies, 2 runs (4 atoms, 144 k-points): 6 s (bands at 3 k-points) and 7 s (bands at 64 k-points) on 4 vCPUs (AMD EPYC).", "The learned potential PET-OMat, first guess at the structure, which DFT may not use (4 atoms): 10 s on 4 vCPUs (AMD EPYC).", "r²SCAN+rVV10 single point, 15 runs: from 6 s (4 atoms, 144 k-points, spin-polarised) to 23 s (4 atoms, 1,024 k-points, spin-polarised) on 4 vCPUs (AMD EPYC), summing to 3.0 min.", "r²SCAN+rVV10 single point, 7 runs (spin-polarised): from 5 s (8 atoms, 300 k-points, light settings) to 11 min (64 atoms, 4×4×4 k-mesh) on 16 vCPUs (AMD EPYC), summing to 12 min.", "r²SCAN+rVV10 relaxation, 3 runs (4 atoms, spin-polarised): from 7 s (196 k-points, 2 steps) to 21 s (600 k-points, 7 steps) on 4 vCPUs (AMD EPYC), summing to 45 s.", "r²SCAN+rVV10 relaxation, 5 runs (spin-polarised): from 10 s (8 atoms, 300 k-points, 6 steps) to 9.8 min (64 atoms, 3×3×3 k-mesh, 5 steps) on 16 vCPUs (AMD EPYC), summing to 11 min.", "r²SCAN+rVV10 single point with band energies, 3 runs (4 atoms, 3,000 k-points, spin-polarised): from 10 s (bands at 23 k-points) to 14 s (bands at 218 k-points) on 16 vCPUs (AMD EPYC), summing to 35 s.", "The learned potential PET-OMat, relaxations of the shaken end members, with the choice of their supercell (64 atoms): 78 s on 4 vCPUs (AMD EPYC).", "icet and the learned potential PET-OMat, search for a special quasirandom structure, and its relaxation to start DFT from (64 atoms): 27 s on 4 vCPUs (AMD EPYC).", "Together these used 6.7 vCPU-hours.", "Its runs, timed or not, include those on its pure end members."]}}